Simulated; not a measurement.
{"formula": "Ag2ZnSiSe4", "space_group": "I-4", "property": "point defect", "of": {"defect": "Sm on Ag's site", "site": ["Ag", "2c", 0, 0.5, 0.25]}, "method": {"name": "HSE06 supercell at one k-point, with the atoms held where r²SCAN left them after a search in PBEsol, and corrected for its size, with the 4f electrons of Sm held in the core, as many as Sm³⁺ has", "program": "VASP 6.6.1, with our DFT code for the band gap and the permittivities, and pydefect 0.10.1 for the correction", "known_error": "This sort of defect wasn't checked systematically, but donors' levels deeper than 0.1 eV were 0.3 eV from measured ones on average, and anion vacancies' 0.5 eV; any level at which the 4f shell of Sm gains or loses an electron is missing, and so is any charge that needs one."}, "notes": ["Charges from +2 to 0 were calculated, in a supercell of 48 atoms whose images lie 10.9 Å apart. There, at one mean-value k-point, away from Γ, VASP relaxed eleven defect structures with PBEsol, and then, with r²SCAN, the best at each charge that the defect held. A relaxation stops, often at its first step in the second functional, once it is predicted to gain under 4 meV more in the first or 8 meV in the second, and that gain is counted. One that runs out of steps may have up to 50 meV left. The size correction (after Kumagai and Oba) uses a static permittivity of 9.5 to 10.0 by axis. Of two sites it is on the one that is lowest at a charge of +2, by 0.18 eV in PBEsol. Its other charges were started only there, and on another site its levels may differ.", "The 4f electrons of Sm are held in the core, so any band edge, level or trapping that they would bring is left out.", "Only the nearest neighbours are listed, so longer bonds may be left out.", "The remaining notes are on the crystal's structure and ground state.", "r²SCAN puts Cu's and Ag's filled d levels too high, so such a compound's gap is typically 0.6 to 1.1 eV too narrow, and can close."], "caution": "Some of these results are doubtful; see the notes after them.", "values": {"host_band_gap_eV": 1.97, "stable_charges": [2, 1, 0], "further_charges_may_be_stable": true, "transition_levels": [{"charges": "+2/+1", "above_valence_band_eV": 1.54, "below_conduction_band_eV": 0.43}, {"charges": "+1/0", "above_valence_band_eV": null, "below_conduction_band_eV": null}]}, "structure": {"cell": {"a": 5.981, "c": 10.79}, "sites": [["Ag", "2a", 0, 0, 0], ["Ag", "2c", 0, 0.5, 0.25], ["Zn", "2b", 0, 0, 0.5], ["Si", "2d", 0, 0.5, 0.75], ["Se", "8g", 0.2096, 0.2645, 0.6295]], "relaxed_in": "r²SCAN", "starting_structure": "a calculated one, made by putting other elements into a structure from the Materials Project or the Crystallography Open Database and relaxing it with the learned potential PET-OMat"}, "ground_state": {"method": "r²SCAN", "program": "our DFT code", "energy_above_hull_meV_per_atom": 6, "magnetic_order": "none"}, "notes_on_the_results": {"notes": ["VASP then ran HSE06 on four of the defect's structures and on the perfect cell, with the atoms held. Those are the states that were stable in r²SCAN or might become so, and the hybrid hasn't tested any other charge. The valence-band top is the perfect cell's highest level, moved by r²SCAN's step from its k-point to the true top, and the gap of 2.0 eV is HSE06's by our DFT code.", "As the Fermi level rises through the gap, the defect's charge goes from +2 to +1, then 0. (+2/+1) lies 1.54 eV above the valence-band top and 0.43 eV below the conduction-band bottom. (+1/0) isn't settled: at a charge of 0, a further electron may well be held like the one before it, but this method can't show by how much. It isn't known whether the defect can turn negative.", "Counting from the valence-band top, the study from r²SCAN's energies, in the same gap, has (+2/+1) at 1.46 eV; (+1/0) unsettled at 1.89 eV. That study's energy at a charge of +1 isn't plain r²SCAN's, whose self-interaction tends to spread a carrier. The trapped electron's energy is taken from its orbital, as calculated in the same structure without that carrier. Not all of that study's levels are settled.", "At a charge of +2, it has 4 Se at 2.81 Å, where Ag had 4 Se at 2.69 Å. At a charge of +1, with one unpaired electron and 52% of the atoms' spin on one Sm, it has 6 Se at 2.82 to 3.12 Å and 2 Ag at 3.41 to 3.44 Å, where Ag had 4 Se at 2.69 Å, and lies 1.3 Å off the site.", "With self-interaction taken out, the study in r²SCAN traps an electron 0.51 eV from the conduction-band bottom, at a charge of +1. Methods can differ by half an eV or more on such a carrier, even on one structure.", "These further numbers aren't settled. By HSE06's own states, at +2, +1 and 0, (+1/0) lies 0.06 eV inside the conduction band."]}, "run_times": {"this_property": ["Our DFT code, r²SCAN single point (8 atoms, 4×4×4 k-mesh): 10 s on 4 vCPUs (AMD EPYC).", "Our DFT code, HSE06 single point with band energies (8 atoms, 75 k-points, bands at 2 k-points): 57 s on 16 vCPUs (AMD EPYC).", "Our DFT code, r²SCAN single point with band energies (8 atoms, 5×5×5 k-mesh, bands at 4 k-points): 11 s on 4 vCPUs (AMD EPYC).", "Our DFT code, r²SCAN DFPT Γ-point phonons, permittivity and Born charges with their ground state (8 atoms, 128 k-points, further k-points of its own for the field's response): 70 s on 16 vCPUs (AMD EPYC).", "pydefect, finite-size charge corrections, 16 runs: 1 to 3 s each on 4 vCPUs, summing to 34 s.", "Its runs, timed or not, include those on the perfect crystal, and the semilocal search for the defect's structures."]}}